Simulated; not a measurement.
{"formula": "TaRu2", "space_group": "Cmmm", "property": "plasma frequency and Fermi velocity", "method": {"name": "r²SCAN", "program": "The DFT code and BoltzTraP2 26.3.1", "known_error": "In our tests on 28 metals, its plasma frequencies missed the measured ones by 13% in the median and were mostly too high, most of all in the magnets Fe and FeSn, at 1.7 and 2.6 times the measured."}, "notes": ["BoltzTraP2 interpolated the bands from 2508 irreducible k-points. The sums over the Fermi surface are at 300 K, without spin–orbit coupling. The plasma frequency is Drude's, unscreened. All electrons are taken to have one mean free path λ, which isn't calculated. Correlations that make electrons heavier are left out."], "structure": {"cell": {"a": 3.908, "b": 12.121, "c": 3.788}, "sites": [["Ta", "4i", 0, 0.3461, 0], ["Ru", "2a", 0, 0, 0], ["Ru", "2c", 0.5, 0, 0.5], ["Ru", "4j", 0, 0.1641, 0.5]], "relaxed_in": "r²SCAN", "starting_structure": "a calculated one from the Open Quantum Materials Database"}, "values": {"plasma_frequency_eV": 6.31, "rms_fermi_velocity_1e5_m_per_s": 4.88, "resistivity_times_mean_free_path_1e-16_ohm_m2": 6.62, "lowest_plasma_frequency_eV": 4.54, "highest_plasma_frequency_eV": 7.06, "resistivity_times_mean_free_path_along_best_axis_1e-16_ohm_m2": 5.17, "resistivity_times_mean_free_path_along_worst_axis_1e-16_ohm_m2": 12.4}, "ground_state": {"method": "r²SCAN", "program": "dft", "energy_above_hull_meV_per_atom": 90, "magnetic_order": "none"}, "notes_on_the_results": {"notes": ["The plasma frequency is 7.06 eV along a, 6.99 along c and 4.54 along b, with a root mean square of 6.31. On their own k-mesh, these sums have 0.95 states per eV and atom at the Fermi level.", "The resistivity times λ is 5.17 × 10⁻¹⁶ Ω m² along c, 5.58 along a and 12.4 along b, with a harmonic mean of 6.62.", "The remaining notes are on the crystal's structure and ground state.", "Another structure of this formula, one from Alexandria in space group Pnma, lies 49 meV per atom below the crystal."]}, "run_times": {"this_property": ["r²SCAN single point with band energies, 4 runs (6 atoms, 480 k-points): from 10 s (bands at 149 k-points) to 21 s (bands at 320 k-points) on 4 vCPUs (Intel Xeon), summing to 68 s.", "r²SCAN single point with band energies, 4 runs (6 atoms, 480 k-points): from 7 s (bands at 375 k-points) to 17 s (bands at 961 k-points) on 16 vCPUs, summing to 46 s.", "BoltzTraP2, band interpolation and Boltzmann transport, 4 runs (6 atoms, 7 bands): from 8 s (149 irreducible k-points) to 35 s (2,508 irreducible k-points) on 4 vCPUs (Intel Xeon), summing to 64 s.", "Together these used 21 vCPU-minutes."]}}